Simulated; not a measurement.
{"material": "amorphous Si₄₃La₂₄Nb₁₉Al₁₄ oxide", "nominal_atomic_percent": {"Al": 4.82, "La": 8.26, "Nb": 6.54, "O": 65.58, "Si": 14.8}, "how_its_cells_were_made": "The learned potential PET-MAD-S 1.6 cooled 6 melts of about 102 atoms (starting temperature 3700 to 4100 K) at 82 to 89 K/ps, with its pressure corrected to DFT's, to 45% of their starting temperature, and then to 300 K in a few ps. VASP, in r²SCAN+rVV10 without spin, then relaxed each glass's atoms and volume at 0 K. Springs kept the hot anions from pairing. So fast a quench leaves more disorder than a real glass has, and the composition may really crystallise or unmix.", "cell": "Number 2 of 6. One cell's values scatter about the glass's.", "atoms_in_the_cell": {"Al": 5, "La": 9, "Nb": 6, "O": 66, "Si": 15}, "structure": {"method": "A learned potential's quench, last relaxed in r²SCAN+rVV10 by our DFT code.", "cubic_cell_side_angstrom": 11.139, "positions_angstrom": {"Al": [[1.81, 2.43, 2.74], [8.45, 10.41, 0.06], [10.55, 3.31, 1.0], [2.1, 0.16, 7.86], [6.46, 7.92, 0.47]], "La": [[8.39, 3.86, 6.15], [5.09, 1.66, 4.41], [0.86, 5.31, 9.56], [8.24, 7.79, 8.39], [0.75, 5.28, 5.78], [2.77, 9.26, 10.43], [11.05, 10.96, 2.06], [5.29, 7.48, 5.88], [9.31, 6.95, 1.36]], "Nb": [[6.09, 5.45, 2.85], [8.77, 4.61, 9.81], [5.05, 10.59, 7.29], [8.16, 1.58, 2.76], [7.86, 1.09, 8.66], [3.19, 2.93, 7.35]], "O": [[3.69, 9.26, 5.98], [3.75, 6.58, 10.41], [10.43, 3.56, 7.67], [2.15, 10.71, 1.16], [6.94, 4.05, 2.35], [3.53, 1.1, 6.84], [4.99, 8.71, 0.96], [1.08, 6.55, 3.37], [6.03, 0.65, 8.4], [5.52, 4.77, 9.77], [1.04, 10.63, 9.21], [10.74, 1.34, 6.24], [7.08, 5.86, 4.57], [8.64, 10.41, 9.19], [2.63, 3.39, 5.37], [11.0, 6.47, 7.71], [8.11, 1.62, 6.98], [10.27, 10.45, 10.92], [5.11, 7.8, 3.55], [1.45, 7.75, 9.29], [7.87, 7.75, 6.1], [10.81, 4.92, 1.78], [0.67, 2.19, 1.43], [6.03, 9.09, 7.65], [1.44, 10.58, 6.42], [3.49, 10.38, 8.57], [1.97, 4.14, 2.94], [1.06, 1.4, 3.95], [9.01, 7.5, 3.55], [6.29, 1.18, 2.15], [3.36, 1.6, 2.51], [4.83, 4.2, 3.96], [10.18, 1.0, 8.72], [7.11, 0.43, 10.86], [9.73, 1.0, 3.84], [7.38, 2.27, 4.33], [2.08, 4.42, 7.77], [10.48, 3.72, 10.45], [8.03, 2.75, 9.46], [3.32, 5.97, 5.36], [4.75, 3.8, 6.47], [2.83, 8.13, 2.14], [10.54, 3.42, 4.74], [0.23, 8.56, 1.94], [7.99, 8.73, 0.2], [4.47, 5.68, 1.71], [4.09, 2.68, 9.0], [9.07, 2.66, 1.63], [5.61, 2.59, 0.05], [4.18, 10.29, 2.87], [1.43, 1.87, 7.99], [1.88, 5.87, 0.9], [4.5, 0.28, 0.46], [9.85, 6.3, 10.07], [5.72, 11.08, 5.63], [4.75, 6.53, 7.9], [6.93, 6.8, 1.73], [6.25, 7.28, 9.98], [3.36, 4.06, 11.04], [8.02, 5.37, 8.2], [9.55, 5.77, 5.46], [1.56, 9.08, 4.22], [10.48, 9.05, 8.3], [7.99, 5.03, 0.17], [1.36, 8.03, 6.57], [8.66, 11.04, 1.79]], "Si": [[4.69, 3.48, 10.25], [5.92, 1.1, 0.56], [5.09, 6.3, 9.4], [8.46, 6.83, 4.88], [10.84, 1.84, 4.72], [3.86, 4.49, 5.21], [1.15, 5.32, 2.28], [10.5, 10.53, 9.26], [2.08, 9.29, 5.78], [4.36, 8.68, 2.47], [0.52, 7.93, 7.97], [3.45, 5.57, 0.53], [3.51, 0.17, 1.76], [1.41, 8.12, 2.93], [10.95, 2.04, 7.68]]}}, "density": {"method": "The volume that VASP's r²SCAN+rVV10 gave after the learned potential's quench.", "known_error": "It was 4% from the measured density (root mean square) in 45 oxide glasses and dense films.", "g_per_cm3": 4.11}, "thermal_conductivity": {"method": "Calculated by the harmonic theory of Allen and Feldman, in r²SCAN+rVV10 without spin, by our plane-wave PAW DFT code. That relaxed the cell's atoms again at its volume, to 0.003 eV/Å, and found its force constants by perturbation theory, at 500 eV and Γ. They were interpolated to 4×4×4 wavevectors, with the long-ranged forces of the Born charges. A mode's diffusivity sums its couplings to the others by the heat flux, and we gave that sum's delta function a Gaussian's standard deviation of 1.2 meV, which is four spacings of the lower half of the modes. The modes have Bose–Einstein statistics, and the structure is frozen at every temperature. Anharmonicity, the long free paths of sound waves, any electrons' heat and a film's interfaces are left out.", "known_error": "It usually reads low, and it failed its check on films. For about 55 bulk oxide glasses at room temperature, it gave a median 0.8 of the measured value, and 0.65 to 1.1 for eight in ten. About a quarter of those were measured as diffusivities, which we multiplied by our own heat capacities. For 19 oxide and nitride films the median was 0.8 too, but that range was 0.5 to 1.6, and it predicted the changes between one laboratory's films no better than assuming none. In–Zn and In–Ga–Zn oxides read 0.45 to 0.75, and no oxide of Hf or Zr could be checked. Other temperatures are nearly unchecked, and the cold values can be much lower still, as Si₃N₄'s was at 100 K.", "at_300_k_w_per_m_k": 0.692, "along_x_y_and_z_at_300_k_w_per_m_k": [0.712, 0.677, 0.687], "by_temperature_w_per_m_k": {"100 K": 0.35, "150 K": 0.48, "200 K": 0.573, "250 K": 0.641, "300 K": 0.692, "400 K": 0.76, "500 K": 0.8, "600 K": 0.826}}, "dielectric_response": {"method": "Perturbation theory in r²SCAN+rVV10 by our DFT code, on a shifted 2×2×2 mesh, with the ions' part from the harmonic modes at Γ. One soft mode can dominate that part in a cell.", "known_error": "These weren't themselves checked against measurements. In 356 oxide cells both constants were a median 2% above those of a method in VASP, whose static constant erred by about 25% against measured oxides. That one was 1.6 to 1.8 times too high for five of nine films with much La or Zr, and only 0.4 to 0.6 of the four highest measured constants, those of Nb₂O₅, SrTa₂O₆, LaLuO₃ and a bismuth borate.", "electronic_dielectric_constant": 3.26, "static_dielectric_constant": 12.9, "mean_born_charges_e": {"Al": 2.83, "La": 4.12, "Nb": 5.28, "O": -2.01, "Si": 3.32}}, "run_times": ["r²SCAN+rVV10 relaxation, perturbation theory with a field and Allen–Feldman sums in our DFT code (101 atoms): 575 s on 16 vCPUs (AMD EPYC)."]}